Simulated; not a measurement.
{"formula": "In2O3", "space_group": "Ia-3", "property": "point defect", "of": {"defect": "Ba on In's site", "site": ["In", "8a", 0, 0, 0]}, "method": {"name": "DD-RSH-CAM supercell at one k-point, with the atoms relaxed from where r²SCAN left them after a search in PBEsol, and corrected for its size, with r²SCAN's changes of energy in a larger supercell of 160 atoms", "program": "VASP 6.6.1, with our DFT code for the band gap and the permittivities, and pydefect 0.10.1 for the correction", "known_error": "Four deep acceptors' levels were 0.4 to 1.2 eV deeper than measured; those tests had no larger supercell and no relaxation in the hybrid. This method failed a later check on impurities of many sorts, though it would have passed without the cases in Ge. It missed 6 of 24 measured levels, and we allowed at most a fifth. With each missed one put at a band edge, it was off by 19% of the gap on average, and a guess of mid-gap by 28%. That leaves out 82 more, which it hadn't settled or hadn't been run for. Of the 17 in hosts other than Ge it missed 3, and was off by 14%, against that guess's 25%."}, "notes": ["Each charge's spin was chosen at a k-point that splits degenerate levels, and in PBEsol unless another came close there, so a higher one may be the true one. Only the nearest neighbours are listed, so longer bonds may be left out. An element's sites are numbered in the order in which the structure lists them.", "The remaining notes are on the crystal's structure and ground state.", "The gap of an oxide of Zn, Cd, In or tetravalent Sn in r²SCAN is often half the real one."], "caution": "Some of these results are doubtful; see the notes after them.", "structure": {"cell": {"a": 10.158}, "sites": [["In", "8a", 0, 0, 0], ["In", "24d", 0.2839, 0, 0.25], ["O", "48e", 0.0954, 0.1402, 0.6321]], "relaxed_in": "r²SCAN", "starting_structure": "a measured one from the Crystallography Open Database"}, "values": {"host_band_gap_eV": 3.7, "stable_charges": [2, 1, 0, -1], "further_charges_may_be_stable": true, "transition_levels": [{"charges": "+2/+1", "above_valence_band_eV": 1.44, "below_conduction_band_eV": 2.26}, {"charges": "+1/0", "above_valence_band_eV": 1.67, "below_conduction_band_eV": 2.03}, {"charges": "0/-1", "above_valence_band_eV": 1.81, "below_conduction_band_eV": 1.88}], "capture_of_a_carrier": {"charge_before": 0, "captures": "electron", "zero_phonon_line_eV": 1.88, "relaxation_energy_eV": 1.45, "mean_phonon_energy_meV": 42, "huang_rhys_factor": 34.1, "classical_barrier_to_nonradiative_capture_eV": 0.03, "emission_peak_if_radiative_eV": null, "emission_width_at_300_K_eV": null}}, "ground_state": {"method": "r²SCAN", "program": "our DFT code", "energy_above_hull_meV_per_atom": 0, "magnetic_order": "none"}, "notes_on_the_results": {"notes": ["Charges from +3 to −1 were calculated, in a supercell of 80 atoms whose images lie 10.2 Å apart. There, at one mean-value k-point, away from Γ, VASP relaxed 62 defect structures with PBEsol, and then, with r²SCAN, the best at each charge that the defect held. A relaxation stops, often at its first step in the second functional, once it is predicted to gain under 4 meV more in the first or 8 meV in the second, and that gain is counted. One that runs out of steps may have up to 50 meV left. The size correction (after Kumagai and Oba) uses a static permittivity of 10.5. Each of two sites of In had its own search through the charges. The numbers here are for the site In1, on which the defect costs least in r²SCAN, to within 0.05 eV, at a charge of 0.", "VASP then relaxed the perfect cell and six of the defect's structures in DD-RSH-CAM, on the same lattice. The perfect cell's atoms moved by up to 0.02 Å, which gained 0.05 eV, and the defect's structures were given the same moves beforehand. The valence-band top is the perfect cell's highest level, moved by r²SCAN's step from its k-point to the true top. The gap of 3.70 eV is DD-RSH-CAM's by our DFT code on r²SCAN's structure, plus the 0.01 eV by which relaxing widened it at the cell's k-point. DD-RSH-CAM's share of exact exchange falls from 100% at short range to 23% at long range, which is the inverse of the crystal's electronic permittivity, and is half way between at 0.3 Å.", "With r²SCAN, VASP also relaxed the states that are stable or nearly so in a larger supercell, of 160 atoms whose images lie 14.4 Å apart, and corrected them likewise. That changed their energies by −0.04 eV at +2, +0.12 eV at 0 and 0.00 eV at −1. DD-RSH-CAM wasn't run in that cell, and its energies at those charges are given the same changes. A still larger cell might move a level by up to as much again, either way.", "As the Fermi level rises through the gap, the defect's charge goes from +2 to +1, then 0, then −1. (+2/+1) lies 1.44 eV above the valence-band top and 2.26 eV below the conduction-band bottom. (+1/0) lies 1.67 eV above the valence-band top and 2.03 eV below the conduction-band bottom. (0/−1) lies 1.81 eV above the valence-band top and 1.88 eV below the conduction-band bottom.", "Counting from the valence-band top, the study from r²SCAN's energies, in HSE06's gap of 2.6 eV, has (+2/0) unsettled at 0.47 eV; (0/−1) at 1.03 eV. That puts (0/−1) 1.56 eV below HSE06's conduction-band bottom. That study's energy at a charge of 0 isn't plain r²SCAN's, whose self-interaction tends to spread a carrier. The trapped hole's energy is taken from its orbital, as calculated in the same structure without that carrier.", "At a charge of −1, it has 6 O at 2.50 to 2.61 Å, where In had 6 O at 2.18 Å, and lies 0.4 Å off the site. At a charge of 0, with one unpaired electron and 77% of the atoms' spin on one O, it has 6 O at 2.51 to 2.66 Å, where In had 6 O at 2.18 Å. At a charge of +1, with two unpaired electrons and 79% of the atoms' spin on two O, it has 6 O at 2.50 to 2.66 Å, where In had 6 O at 2.18 Å. At a charge of +2, with one unpaired electron and 96% of the atoms' spin on two O, it has 6 O at 2.43 to 2.79 Å, where In had 6 O at 2.18 Å, and lies 1.0 Å off the site, and one O atom has moved 1.5 Å off its site, and two O have formed a bond of 1.31 Å.", "At a charge of +3 the run of a structure that isn't among the stable ones in r²SCAN didn't finish soundly, and is left out.", "The defect's own relaxation in DD-RSH-CAM gained 0.15 eV at +2, 1.25 eV at +1, 0.14 eV at 0 and 0.08 eV at −1. With self-interaction taken out, the study in r²SCAN traps a hole 1.03 eV from the valence-band top, at a charge of 0. Methods can differ by half an eV or more on such a carrier, even on one structure.", "At a charge of 0 the defect can capture an electron from the conduction-band bottom, which frees 1.88 eV. The atoms then move, by 4.5 amu^½ Å in mass-weighted distance, and give 1.45 eV to phonons, so the emission peaks at 0.44 eV. Of that relaxation, 0.24 eV is the correction for the cell's size, mostly for the ions' polarisation beyond it. The motion and its forces are only those within the cell. By the forces that set off that motion, the phonons' mean energy is 42 meV, and so the Huang–Rhys factor is 34. That makes the band 0.58 eV wide at half its height in the cold, and 0.71 eV at 300 K. The two states' parabolas cross 0.03 eV up, which is the classical barrier to capture without light. Any error in DD-RSH-CAM's gap passes into these energies. Stiff modes rule the phonons' mean energy, so the Huang–Rhys factor is a lower bound. By these energies so much of what the capture frees goes to phonons that it would hardly give light, so its peak and width are only for information. This hybrid's light wasn't checked against measurement.", "The levels on the other site are only for information, and are from r²SCAN's energies in the first supercell, counted from HSE06's valence-band top. On In2 it costs 0.36 eV more in mid-gap, and has (+3/+1) at 0.39 eV; (+1/0) unsettled at 0.75 eV; (0/−1) at 1.27 eV, though not all of that is settled.", "The charges +1 and 0 are stable by 0.11 eV at most, which is within this method's error, so they may not all be stable. The larger supercell raises the level (+1/0) by 0.12 eV, or 3% of the gap. That move may be false, since the charge +1 wasn't run there and got no change. In our tests on nine oxides of Zn, Cd or main-group metals, DD-RSH-CAM's gap was always wider than the measured one, by 0.7 eV on average. So this gap may be too wide, and levels may lie nearer one edge or both than is given.", "The functionals HSE06 and DD-RSH-CAM agree that this defect can turn positive (a donor level) or negative (an acceptor level), but not on its charges: in HSE06 it is stable at a charge of +2, 0 and −1; in DD-RSH-CAM at +2, +1, 0 and −1. A level counts here however deep it is, and needn't dope the crystal. Further charges may be stable in each. The defect has no settled list of charges in r²SCAN. The one level that can be compared is (0/−1): r²SCAN, HSE06 and DD-RSH-CAM put it 40%, 30% and 49% of the way up their gaps, and differ by 19% of the gap. Levels that aren't settled in r²SCAN are left out of this comparison, and the functionals may differ more on those. These results aren't independent: each hybrid starts from r²SCAN's structures and spins and tries no other charge, and r²SCAN takes HSE06's band edges.", "Across a series of dopants on In's site in this crystal, r²SCAN and HSE06 mostly agree on the trend of the levels that both give as values. Among 13 dopants, 40 pairs of those levels have the same charges and lie at least 5% of the gap apart in some functional, and both put 38 of these pairs in the same order. That leaves out any level that one of them doesn't settle, on which they may agree less. On whether a dopant can turn positive, negative, both or neither anywhere in the gap, they agree for 12 of the 14 whose stable charges both give. DD-RSH-CAM has too few of those levels to be compared."]}, "run_times": {"this_property": ["Our DFT code, r²SCAN DFPT permittivity and Born charges with their ground state (40 atoms, 3×3×3 k-mesh, further k-points of its own for the field's response): 66 s on 16 vCPUs (AMD EPYC).", "Our DFT code, RPA@r²SCAN dielectric matrix at one q-point with its ground state (40 atoms, 1 k-point, 2,186 empty bands, 100 eV screening cutoff): 75 s on 16 vCPUs (AMD EPYC).", "Our DFT code, DD-RSH-CAM single point (40 atoms, 3×3×3 k-mesh): 2.2 min on 16 vCPUs (AMD EPYC).", "Our DFT code, DD-RSH-CAM's screened stand-in single point with band energies (40 atoms, 3×3×3 k-mesh, bands at 4 k-points): 3.5 min on 32 vCPUs (AMD EPYC).", "Our DFT code, r²SCAN single point (40 atoms, 3×3×3 k-mesh): 7 s on 4 vCPUs (AMD EPYC).", "Our DFT code, HSE06 single point with band energies (40 atoms, 3×3×3 k-mesh, bands at 4 k-points): 1.7 min on 32 vCPUs (AMD EPYC).", "Our DFT code, r²SCAN single point with band energies (40 atoms, 32 k-points, bands at 4 k-points): 18 s on 4 vCPUs (AMD EPYC).", "Our DFT code, r²SCAN DFPT Γ-point phonons, permittivity and Born charges with their ground state (40 atoms, 3×3×3 k-mesh, further k-points of its own for the field's response): 2.6 min on 16 vCPUs (AMD EPYC).", "pydefect, finite-size charge corrections, 102 runs: 2 to 7 s each on 4 vCPUs, summing to 4.4 min.", "Its runs, timed or not, include those on the perfect crystal, and the semilocal search for the defect's structures."]}}